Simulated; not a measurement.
{"formula": "Ca2Ir2Cu", "space_group": "Immm", "property": "orbital make-up of the electronic states", "method": {"name": "r²SCAN, with Löwdin's projections of the states", "program": "our DFT code", "known_error": "In our tests on 61 crystals, our DFT code and VASP agreed within 0.05 eV on a centre and 1 point on a share nine times in ten, but another choice of orbitals often changes a share by 10 to 60% of itself, and typically moves a centre by 0.1 eV, or by 0.3 for an early metal's d and 0.7 for a metal's p."}, "notes": ["Our DFT code projects the states on free atoms' orbitals, made orthogonal by Löwdin's method, and our own script averages over energy, so counts and shares are approximate.", "A shell's centre is the mean energy of the middle 80% of its filled states, over all its element's atoms, and its marks are the means around their 10% and 90% points. Its count includes its share of the bonds, so a formally empty shell has one too.", "Energies are from the Fermi level, and states are counted down to −12 eV. A shell may have gaps between its marks, so its centre is a mean and needn't be a level. Weight in a distant band can pull a mark far out, and the centre too.", "Densities of states are of both spins, and are converged to about 5%, except beside narrow peaks and in dips. Those at the Fermi level are averaged over about 0.1 eV, so beside a steep edge they take in its tail.", "The rest of the states lies in shells that aren't named, such as most elements' outer s, or in no orbital, as between the atoms. Most metals' empty p shells aren't projected on, so their neighbours' counts and shares take in part of that weight.", "The empty d shell of Ca is projected on for the shares, and not for the counts.", "The d shell of Ca is wide enough to take in part of the neighbours' states, so its weight at the Fermi level can be too high.", "These states are calculated without spin–orbit coupling, which would split Ir 5d."], "structure": {"cell": {"a": 4.446, "b": 5.031, "c": 8.973}, "sites": [["Ca", "4i", 0, 0, 0.3075], ["Ir", "4g", 0, 0.2561, 0], ["Cu", "2b", 0, 0.5, 0.5]], "relaxed_in": "r²SCAN", "starting_structure": "a calculated one from the Alexandria database"}, "values": {"filled_shells": {"Ir 5d": {"electrons_per_atom": 8.3, "centre_eV": -2.9, "lower_mark_eV": -4.8, "upper_mark_eV": -1.2}, "Cu 3d": {"electrons_per_atom": 9.8, "centre_eV": -3.03, "lower_mark_eV": -4.1, "upper_mark_eV": -1.8}}, "states_at_the_fermi_level_per_eV_per_atom": 0.34, "mean_states_per_eV_per_atom_in_ranges_from_the_fermi_level": {"−1.5 to 0 eV": 0.51, "−0.3 to 0 eV": 0.34, "0 to 0.3 eV": 0.56, "0 to 1.5 eV": 0.63}, "shares_at_the_fermi_level_percent": {"Ir 5d": 52, "Ca 3d": 18, "Cu 3d": 4, "the rest": 26}, "states_at_the_fermi_level_per_eV_per_atom_of_its_element": {"Ca 3d": 0.15, "Ir 5d": 0.44, "Cu 3d": 0.063}}, "ground_state": {"method": "r²SCAN", "program": "our DFT code", "energy_above_hull_meV_per_atom": 1, "magnetic_order": "none"}, "notes_on_the_results": {"notes": ["Within 1.5 eV of the Fermi level the density of states, per eV and atom and averaged over about 0.1 eV, is highest (1.36) at the lower end of that range. Within 1.5 eV of the Fermi level it is lowest (0.32) at −0.10 eV."]}, "run_times": {"this_property": ["Our DFT code, r²SCAN single point with density of states, 2 runs (5 atoms, 9×9×9 k-mesh, 17×17×17 k-mesh for the density of states): 19 to 21 s each on 16 vCPUs (AMD EPYC).", "Of these, the runs added for the analysis of the shells (methods run: r²SCAN) used 5.1 vCPU-minutes.", "Of these, the runs added for the analysis of the Fermi level (methods run: r²SCAN) used 5.6 vCPU-minutes.", "A calculation may also rest on runs that weren't added for it."]}}